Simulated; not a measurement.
{"formula": "SmMgGa", "space_group": "P-62m", "property": "orbital make-up of the electronic states", "method": {"name": "r²SCAN, with Löwdin's projections of the states", "program": "our DFT code", "known_error": "In our tests on 61 crystals, our DFT code and VASP agreed within 0.05 eV on a centre and 1 point on a share nine times in ten, but another choice of orbitals often changes a share by 10 to 60% of itself, and typically moves a centre by 0.1 eV, or by 0.3 for an early metal's d and 0.7 for a metal's p."}, "notes": ["Our DFT code projects the states on free atoms' orbitals, made orthogonal by Löwdin's method, and our own script averages over energy, so counts and shares are approximate.", "A shell's centre is the mean energy of the middle 80% of its filled states, over all its element's atoms, and its marks are the means around their 10% and 90% points. Its count includes its share of the bonds, so a formally empty shell has one too.", "Energies are from the Fermi level, and states are counted down to −17 eV. A shell may have gaps between its marks, so its centre is a mean and needn't be a level. Weight in a distant band can pull a mark far out, and the centre too.", "Densities of states are of both spins, and are converged to about 5%, except beside narrow peaks and in dips. Those at the Fermi level are averaged over about 0.1 eV, so beside a steep edge they take in its tail.", "The rest of the states lies in shells that aren't named, such as most elements' outer s, or in no orbital, as between the atoms. Most metals' empty p shells aren't projected on, so their neighbours' counts and shares take in part of that weight.", "The d shell of Sm is wide enough to take in part of the neighbours' states, so its weight in the filled states and at the Fermi level can be too high.", "The remaining notes are on the crystal's structure and ground state.", "Sm is calculated as trivalent, with its 4f electrons held in the core, so their moment and levels are left out. Its PAW file is pslibrary's, regenerated with an added f projector that was set by agreement with VASP."], "caution": "The crystal's structure or ground state is in some doubt; see the notes after the results.", "structure": {"cell": {"a": 7.37, "c": 4.483}, "sites": [["Sm", "3f", 0.4243, 0, 0], ["Mg", "3g", 0.7573, 0, 0.5], ["Ga", "1a", 0, 0, 0], ["Ga", "2d", "1/3", "2/3", 0.5]], "relaxed_in": "r²SCAN", "starting_structure": "a measured one from the Crystallography Open Database"}, "values": {"filled_shells": {"Sm 5d": {"electrons_per_atom": 2.2, "centre_eV": -1.83, "lower_mark_eV": -5.4, "upper_mark_eV": -0.6}, "Ga 4s": {"electrons_per_atom": 1.3, "centre_eV": -6.37, "lower_mark_eV": -7.5, "upper_mark_eV": -3.7}, "Ga 4p": {"electrons_per_atom": 3.0, "centre_eV": -1.8, "lower_mark_eV": -3.8, "upper_mark_eV": -0.6}}, "states_at_the_fermi_level_per_eV_per_atom": 0.11, "mean_states_per_eV_per_atom_in_ranges_from_the_fermi_level": {"−1.5 to 0 eV": 0.65, "−0.3 to 0 eV": 0.12, "0 to 0.3 eV": 0.31, "0 to 1.5 eV": 0.61}, "shares_at_the_fermi_level_percent": {"Sm 5d": 63, "Ga 4p": 24, "Ga 4s": 1, "the rest": 12}, "states_at_the_fermi_level_per_eV_per_atom_of_its_element": {"Sm 5d": 0.2, "Ga 4s": 0.002, "Ga 4p": 0.077}}, "ground_state": {"method": "r²SCAN", "program": "our DFT code", "energy_above_hull_meV_per_atom": 0, "magnetic_order_without_4f_moments": "none"}, "notes_on_the_results": {"notes": ["Within 1.5 eV of the Fermi level the density of states, per eV and atom and averaged over about 0.1 eV, is highest (1.11) at −1.15 eV. It stays above half of that from −1.68 to −0.53 eV, which reaches beyond those 1.5 eV. Within 1.5 eV of the Fermi level it is lowest (0.083) at −0.05 eV.", "The remaining notes are on the crystal's structure and ground state.", "Learned potentials relaxed some other structures of this formula and put them higher, and DFT didn't calculate them, so one may still be lower."]}, "run_times": {"this_property": ["Our DFT code, r²SCAN single point with density of states (9 atoms, 288 k-points, 1,815-point k-mesh for the density of states): 20 s on 16 vCPUs (AMD EPYC)."]}}